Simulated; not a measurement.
{"formula": "Ba2Ga3Sn", "space_group": "Pmm2", "property": "electric field gradients and quadrupole couplings", "method": {"name": "r²SCAN", "program": "dft", "known_error": "In our tests on 74 crystals, 83 quadrupole couplings of various elements lay typically 10% from the measured ones, and within 25% four times in five, though small ones can be far off."}, "notes": ["The gradients are for atoms at rest. Vzz is the tensor's principal value of largest size. A coupling is the size of eQVzz/h, for the isotope's tabulated quadrupole moment Q (Stone, IAEA, INDC(NDS)-0833, 2021). A site's number counts its element's sites in the structure's order.", "Spin–orbit coupling is left out, which can move the gradients at and beside Sn. In our tests it moved some heavy elements' by next to nothing, and Bi's in Bi₂Se₃ by over half."], "caution": "Some of these results are doubtful; see the notes after them.", "structure": {"cell": {"a": 4.502, "b": 5.174, "c": 7.822}, "sites": [["Ba", "1a", 0, 0, 0], ["Ba", "1c", 0.5, 0, 0.495], ["Ga", "1b", 0, 0.5, 0.3259], ["Ga", "1b", 0, 0.5, 0.6452], ["Ga", "1d", 0.5, 0.5, 0.18], ["Sn", "1d", 0.5, 0.5, 0.8321]], "relaxed_in": "r²SCAN", "starting_structure": "a calculated one from the Alexandria database"}, "values": {"sites": {"Ba1": {"Vzz_1e21_V_per_m2": 0.72, "asymmetry": 0.25, "isotope": "137Ba", "quadrupole_coupling_size_MHz": 4.09, "highest_NQR_line_MHz": 2.07}, "Ba2": {"Vzz_1e21_V_per_m2": 0.46, "asymmetry": 0.81, "isotope": "137Ba", "quadrupole_coupling_size_MHz": 2.64, "highest_NQR_line_MHz": 1.46}, "Ga1": {"Vzz_1e21_V_per_m2": 2.47, "asymmetry": 0.54, "Vzz_axis": "along b", "isotope": "69Ga", "quadrupole_coupling_size_MHz": 10.2, "highest_NQR_line_MHz": 5.34}, "Ga2": {"Vzz_1e21_V_per_m2": -3.06, "asymmetry": 0.16, "Vzz_axis": "along c (towards a neighbouring Ga)", "isotope": "69Ga", "quadrupole_coupling_size_MHz": 12.6, "highest_NQR_line_MHz": 6.34}, "Ga3": {"Vzz_1e21_V_per_m2": -4.02, "asymmetry": 0.22, "Vzz_axis": "along a", "isotope": "69Ga", "quadrupole_coupling_size_MHz": 16.6, "highest_NQR_line_MHz": 8.38}, "Sn": {"Vzz_1e21_V_per_m2": -7.0, "asymmetry": 0.16}}}, "ground_state": {"method": "r²SCAN", "program": "dft", "energy_above_hull_meV_per_atom": 8, "magnetic_order": "none"}, "notes_on_the_results": {"notes": ["By Löwdin's projections, Ga1's p orbital along the axis of Vzz holds 0.79 electrons, and the two across it 0.75 each on average; Ga2's p orbital along the axis of Vzz holds 0.76 electrons, and the two across it 0.76 each on average; Ga3's p orbital along the axis of Vzz holds 0.78 electrons, and the two across it 0.75 each on average. These counts move charge from anions to cations, so they compare only between sites with like neighbours, and to about 0.03 electron. In our tests an imbalance of under 0.2 electron followed the gradient poorly.", "At Ba1, Ba2 and Sn, a coarser mesh of k-points may change the gradient by up to a quarter, or by 0.04 × 10²¹ V/m² where it is small.", "Where the asymmetry is near 1, Vzz's sign and axis say little.", "The remaining notes are on the crystal's structure and ground state.", "The crystal lies 8 meV per atom above another structure of this formula, one from Alexandria in space group Fmmm."]}, "run_times": {"this_property": ["r²SCAN single point with electric field gradients (6 atoms, 2,184 k-points): 25 s on 16 vCPUs (Intel Xeon).", "r²SCAN single point with electric field gradients (6 atoms, 1,008 k-points): 55 s on 4 vCPUs (Intel Xeon).", "r²SCAN single point (6 atoms, 490 k-points): 35 s on 4 vCPUs (AMD EPYC).", "Together these used 13 vCPU-minutes."]}}